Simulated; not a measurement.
{"formula": "K2ScHCl6", "space_group": "C2/m", "property": "Bader charges", "method": {"name": "r²SCAN+rVV10, with Bader's analysis of the density", "program": "our DFT code", "known_error": "In our tests on over 100 crystals, our DFT code's and VASP's mean charges of an element differed by 0.01 e in the median, and by about 0.3 e at most, in perchlorates, where our DFT code's match a calculation with all the electrons."}, "notes": ["Sites are numbered by element in the order of the structure's list, and are given only where an element's atoms differ by 0.05 e or more.", "A Bader charge is not an oxidation state: in a salt it's usually smaller, and in an alloy it also counts how the atoms share the space.", "Our own script averages the atoms' charges, and gives any maximum of the density on a bond between two like atoms of a non-metal or metalloid to those atoms.", "The remaining notes are on the crystal's structure and ground state.", "The gap of a halide in r²SCAN+rVV10 is typically 25 to 35% too narrow, by our tests."], "values": {"mean_charges_e": {"K": 0.88, "Sc": 2.0, "H": 0.41, "Cl": -0.7}, "charges_of_unlike_sites_e": {"Cl1": -0.77, "Cl2": -0.59, "Cl3": -0.73}, "mean_basin_volumes_Å3": {"K": 21.9, "Sc": 9.5, "H": 2.5, "Cl": 32.0}}, "structure": {"cell": {"a": 9.184, "b": 11.162, "c": 6.6, "beta": 132.9}, "sites": [["K", "4g", 0, 0.2699, 0], ["Sc", "2c", 0, 0, 0.5], ["H", "2a", 0, 0, 0], ["Cl", "4h", 0, 0.2233, 0.5], ["Cl", "4i", 0.1748, 0, 0.0111], ["Cl", "4i", 0.3187, 0, 0.6344]], "relaxed_in": "r²SCAN+rVV10", "starting_structure": "a calculated one from the Alexandria database"}, "ground_state": {"method": "r²SCAN+rVV10", "program": "our DFT code", "energy_above_hull_meV_per_atom": 34, "magnetic_order": "none"}, "notes_on_the_results": {"notes": ["The remaining notes are on the crystal's structure and ground state.", "The crystal's relaxation began in space group P-1 with 10 atoms in the primitive cell, and ended within 0.03 Å of the higher symmetry of space group C2/m."]}, "run_times": {"this_property": ["Our DFT code, r²SCAN+rVV10 single point with Bader charges (10 atoms, 175 k-points): 20 s on 16 vCPUs (Intel Xeon)."]}}